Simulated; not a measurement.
{"formula": "Rb2PuO2Br4", "space_group": "C2/m", "property": "relaxed structure and formation energy", "method": {"name": "r²SCAN+rVV10", "program": "dft", "known_error": "On compounds of Pa to Cm in our tests, with or without rVV10, it missed over 50 measured formation enthalpies by 0.07 to 0.08 eV per atom and 147 volumes by 2.2% on average."}, "notes": ["A learned potential took the relaxation's first steps, and DFT finished it. No distortion of lower symmetry was looked for, except any that an order of spins or orbitals brings, so the crystal may be unstable against one.", "The values with spin–orbit coupling rest on a further run, with no atom moved and the spins started along c. All the others leave it out. With Pa to Cm we haven't tested the coupling's effect on the formation energy against measurement, and it can differ much between functionals and between programs.", "The hull is built from a list of measured and predicted phases of these elements, in the same method. Most of those were relaxed by a learned potential and then loosely by DFT, which in a few left the potential's cell as it was.", "In our tests the cohesive energies of Th to Cm missed by up to 1 eV per atom.", "The density takes Pu's mass number as 244.", "Our list of phases has no other structure of this formula, so none was compared.", "A partly filled 5f shell has several states in r²SCAN, and a calculation can end in one that is up to 0.1 eV per atom above the lowest, with another gap and another ranking of the magnetic orders.", "The moments on plutonium are the spins alone, without the orbital moment, which opposes the spin and is usually as large or larger. The real moments on plutonium, and their order, may be quite different, or they may vanish.", "Plutonium has no stable isotope, so this crystal is radioactive.", "r²SCAN+rVV10 can choose the wrong magnetic order, or give one to a crystal that really has none."], "caution": "Some of these results are doubtful; see the notes after them.", "structure": {"cell": {"a": 11.826, "b": 7.896, "c": 5.77, "beta": 89.28}, "sites": [["Rb", "4i", 0.3513, 0, 0.2605], ["Pu", "2a", 0, 0, 0], ["O", "4i", 0.1114, 0, 0.8016], ["Br", "8j", 0.1146, 0.258, 0.2423]], "relaxed_in": "r²SCAN+rVV10", "before_relaxation": {"source": "a calculated one, made by putting other elements into a structure from the Materials Project or the Crystallography Open Database and relaxing it with the learned potential PET-OMat", "space_group": "C2/m", "cell": {"a": 12.452, "b": 7.951, "c": 6.138, "beta": 92.64}, "sites": [["Rb", "4i", 0.35, 0, 0.2489], ["Pu", "2a", 0, 0, 0], ["O", "4i", 0.1041, 0, 0.8129], ["Br", "8j", 0.1122, 0.2562, 0.2392]]}}, "values": {"formation_energy_eV_per_atom": -2.046, "energy_above_hull_meV_per_atom": 77, "cohesive_energy_eV_per_atom": 3.93, "band_gap_eV": 1.08, "gap_is_direct": false, "least_direct_gap_eV": 1.21, "density_g_per_cm3": 4.73, "volume_Å3_per_atom": 29.93, "magnetic_order": "ferromagnetic", "kind_of_order_is_decided_in_this_method": false, "net_moment_μB_per_formula_unit": 2.0, "formation_energy_with_spin_orbit_eV_per_atom": -2.076, "band_gap_with_spin_orbit_eV": 1.02, "dimensions_of_bonding": 3, "is_polar": false, "nearest_neighbours_Å": {"Pu–O": 1.73, "Pu–Br": 2.83, "Rb–Br": 3.46}, "neighbours": {"Rb": "8 Br at 3.46 to 3.65 Å [RbBr₈ cube]", "Pu": "2 O at 1.73 Å (180° apart) and 4 Br at 2.83 Å [PuO₂Br₄ octahedron, uneven bonds]", "O": "1 Pu at 1.73 Å", "Br": "1 Pu at 2.83 Å and 4 Rb at 3.46 to 3.65 Å"}, "shortest_distances_of_other_pairs_Å": {"Rb–O": 3.91}, "lowest_mixture_of_other_formulas": [{"formula": "RbBr3", "space_group": "Pnma", "share_of_atoms": 0.444, "formation_energy_eV_per_atom": -1.063, "structure_is_by_analogy": true}, {"formula": "PuO2", "space_group": "Fm-3m", "share_of_atoms": 0.333, "formation_energy_eV_per_atom": -3.627, "structure_is_from": "the Materials Project"}, {"formula": "RbBr", "space_group": "Pm-3m", "share_of_atoms": 0.222, "formation_energy_eV_per_atom": -1.985, "structure_is_from": "the Materials Project"}], "energy_above_that_mixture_meV_per_atom": 77}, "notes_on_the_results": {"notes": ["The formation energy is relative to bcc Rb, distorted δ-Pu (not its usual form, antiferromagnetic in r²SCAN+rVV10, unlike the real metal), O₂ molecules and solid Br₂.", "The RbBr in the mixture lies 3 meV per atom below its usual form, which is in space group Fm-3m (COD 9009737).", "The magnetic order is undecided, since the lowest states are too close to rank with confidence.", "The magnetic order is in doubt, since the runs that ranked the orders may have filled the orbitals differently.", "The band gap is indirect, from the zone-boundary point k = (0, 0, 0.5) to the zone-boundary point k = (0.5, 0.5, 0). Both edges of the gap belong to the majority spin. The least direct gap within one spin lies at the zone-boundary point k = (0, 0, 0.5). r²SCAN puts the filled 5f levels of plutonium too high and the empty ones too low, so the real gap may be much wider than r²SCAN's, as it was by 1.5 to 2 eV in our tests of three dioxides. Here k is in the reciprocal axes of the conventional cell."]}, "run_times": {"relaxation_and_ground_state": ["The learned potential PET-OMat, first guess at the structure, which DFT may not use (9 atoms): 10 s on 4 vCPUs (Intel Xeon).", "r²SCAN+rVV10 single point, 13 runs: from 17 s (9 atoms, 24 k-points, light settings) to 44 s (9 atoms, 36 k-points, spin-polarised, light settings) on 4 vCPUs (Intel Xeon), summing to 7.0 min.", "r²SCAN+rVV10 single point, 26 runs (spin-polarised): from 13 s (18 atoms, 16 k-points, light settings) to 2.0 min (36 atoms, 48 k-points) on 16 vCPUs (Intel Xeon), summing to 21 min.", "r²SCAN+rVV10 single point, 2 runs (36 atoms, 50 k-points, spin-polarised): 3.1 to 3.9 min each on 32 vCPUs.", "r²SCAN+rVV10 relaxation, 9 runs (spin-polarised): from 34 s (9 atoms, 32 k-points, 2 steps) to 10 min (18 atoms, 16 k-points, 16 steps) on 16 vCPUs, summing to 37 min.", "r²SCAN+rVV10 relaxation, 2 runs (spin-polarised): 8.6 min (18 atoms, 80 k-points, 10 steps) and 62 min (36 atoms, 50 k-points, 11 steps) on 32 vCPUs (Intel Xeon).", "r²SCAN+rVV10 single point with band energies, 2 runs (9 atoms, 160 k-points, spin-polarised): 36 s (bands at 27 k-points) and 59 s (bands at 78 k-points) on 16 vCPUs (Intel Xeon).", "r²SCAN+rVV10 single point with band energies (9 atoms, 24 k-points, bands at 15 k-points, spin-polarised): 34 s on 4 vCPUs (AMD EPYC).", "r²SCAN+rVV10+SOC single point with band energies (9 atoms, 24 k-points, bands at 15 k-points): 47 s on 16 vCPUs (Intel Xeon).", "Together these used 58 vCPU-hours."]}}